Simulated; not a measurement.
{"formula": "SrMgCo2F8", "space_group": "P2/m", "property": "refractive index and optical absorption", "method": {"name": "r²SCAN+U by independent particles, moved to HSE06's gap, without excitons, local fields, phonons or spin–orbit coupling", "program": "dft", "known_error": "We have no test on magnets, and in our tests on 54 other crystals with direct gaps over 1.2 eV, it missed the refractive index measured below the gap by 3% on average."}, "notes": ["In a magnet one shift for all transitions is crude, and those within an ion's own shell, which colour many such crystals, are missing.", "The onsets share the error of HSE06's gap. In our tests on 44 magnetic insulators of 3d metals, HSE06 missed the measured gap, mostly an edge of absorption, by 0.7 eV on average, and was usually too wide.", "The remaining notes are on the crystal's structure and ground state.", "In our tests on five chlorides and bromides, the gap in r²SCAN with a U was up to 1.5 eV too narrow. We have tested no fluoride, whose gap may be several eV too narrow.", "r²SCAN+U can choose the wrong magnetic order, or give one to a crystal that really has none."], "caution": "Some of these results are doubtful; see the notes after them.", "values": {"refractive_index_at_long_wavelengths": 1.47, "electronic_permittivity": 2.17, "refractive_index_at_589_nm": 1.48, "refractive_index_at_589_nm_by_polarisation": {"at 16° from a": 1.47, "at 18° from c": 1.48, "along b": 1.5}, "birefringence_at_long_wavelengths": 0.032, "birefringence_at_589_nm": 0.034, "abbe_number": 81, "onset_of_direct_absorption_at_1_per_μm_eV": 5.3, "onset_above_band_gap_eV": 0.11, "onset_of_direct_absorption_at_10_per_μm_eV": 7.37, "direct_absorption_at_589_nm_per_μm": 0, "efficiency_of_an_ideal_solar_cell_0.5_μm_thick_by_direct_absorption_percent": 0.0}, "structure": {"cell": {"a": 4.799, "b": 6.686, "c": 4.887, "beta": 92.13}, "sites": [["Sr", "1a", 0, 0, 0], ["Mg", "1b", 0, 0.5, 0], ["Co", "2l", 0.5, 0.2657, 0.5], ["F", "2m", 0.3681, 0, 0.7], ["F", "2n", 0.3136, 0.5, 0.714], ["F", "4o", 0.1864, 0.2878, 0.2207]], "relaxed_in": "r²SCAN+U (U = 2.3 eV on Co)", "starting_structure": "a calculated one from the Alexandria database"}, "ground_state": {"method": "r²SCAN+U", "program": "dft", "energy_above_hull_meV_per_atom": 79, "magnetic_order": "antiferromagnetic"}, "notes_on_the_results": {"notes": ["Every transition is moved up by 1.15 eV, which makes the least direct gap 5.19 eV, as in HSE06. That is also its band gap.", "The transition across r²SCAN+U's least direct gap is forbidden or nearly so: its Kane energy 2|p|²/m is under 0.01 eV. The first transition at that point whose mean Kane energy is 1 eV or more lies 2.90 eV higher.", "Some polarisation reaches 1 per μm at 5.28 eV, but from 5.65 to 6.22 eV none does, and only at 7.29 eV do they all. The first polarisation lies along b and the last at 31° from c, 90° apart. In between, the strongest absorption falls back to 0.00 per μm, at 5.78 eV.", "Up to 12 eV, the mean ε₂, smoothed by 0.1 eV, has peaks of 0.33 at 7.4 eV, 1.0 at 9.0 eV and 1.4 at 10.6 eV.", "A weaker band lies below the main absorption, and the onset at 1 per μm may be either's."]}, "run_times": {"this_property": ["HSE06 single point (24 atoms, 16 k-points, spin-polarised): 37 s on 16 vCPUs (AMD EPYC).", "r²SCAN+U single point with independent-particle optics (24 atoms, 120 k-points, 60-point k-mesh for the optics, 209 bands, k·p interpolation between the k-points, spin-polarised): 81 s on 16 vCPUs (AMD EPYC).", "r²SCAN+U single point with independent-particle optics (24 atoms, 120 k-points, 1 k-point for the optics, 71 empty bands, spin-polarised): 48 s on 16 vCPUs (AMD EPYC).", "Together these used 44 vCPU-minutes."]}}